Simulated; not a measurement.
{"material": "amorphous Sb₃₆Ge₁₇Te₄₇", "family": "selector and phase-change alloys", "design": {"base": "Te", "second": "Sb", "second_percent": 36, "third": "Ge", "third_percent": 17, "fourth": null, "fourth_percent": 0}, "nominal_atomic_percent": {"Ge": 17.0, "Sb": 36.0, "Te": 47.0}, "method": "One cell of this glass, which learned potentials quenched from the melt and DFT then relaxed. One cell's values scatter about the glass's. The melts were cooled under a load, which was chosen to bring six trial glasses near their measured densities. So fast a quench leaves more disorder than a real glass has, and the composition may really crystallise or unmix. VASP then calculated the cells in r²SCAN+rVV10 at one k-point, without spin. A cell counts as relaxed if no force is over 0.15 eV/Å. A learned potential proposes how the ions follow a strain or a field, and directions in which it slides are pinned. That can leave one cell's modulus a fifth too high. The moduli are Voigt's averages, an upper bound. Neighbours are counted within 0.4 Å of the sum of their covalent radii but not across four-membered rings, and their means are over the atoms. The mean bond length averages each kind of bond's median. The formation energy is from the elements' crystals and molecules, whose runs had their own cutoff and k-meshes, with no correction. The electrons' responses are plain r²SCAN's. The spectrum is of independent electrons on a finer mesh, with the empty bands raised by HSE06's shift. Tauc's line is fitted where α is 100,000 to 400,000 per cm. The index is at 1550 nm, from that spectrum alone. The index leaves out the defects' absorption, below the Tauc gap or under 0.25 eV in r²SCAN. A nearly gapless cell's index can be a fifth from the others'.", "check_against_measurements": {"summary": "Against measurements on chalcogenide films and glasses, this method's mean error, and its root-mean-square error in a change, were: density 3% low and 4% (32 cases, and 1 with no value); Young's modulus 14% low and 20% (32 cases); index 7% high and 11% (18 cases); dielectric constant κ 4% high and 24% (8 cases, and 2 with no value); Tauc gap 22% low and 29% (27 cases). Over amorphous materials of all sorts, they were 1% high and 2% for 50 bond lengths, and 1% high and 13% for 53 coordination numbers. Between like materials the Tauc gap did no better than predicting no change. There were too few cases to judge dielectric constant κ. No formation energy or thermal conductivity was compared.", "properties": {"density": {"bar": "met", "least_change_taken_as_resolved": "10%"}, "Young's modulus": {"bar": "missed, with an error in a change of 20%, against a bar of 13% and 44% for predicting no change", "least_change_taken_as_resolved": "22%"}, "refractive index": {"bar": "missed, with an error in a change of 11%, against a bar of 3.5% and 22% for predicting no change", "least_change_taken_as_resolved": "13%"}, "mean bond length": {"bar": "missed, with an error in a change of 2.7% among films, against a bar of 2% and 22% for predicting no change", "least_change_taken_as_resolved": "4%"}, "mean coordination number": {"bar": "missed, with an error in a change of 13% (15% among films), against a bar of 10% and 69% for predicting no change", "least_change_taken_as_resolved": "17%"}}, "failed": {"Tauc gap, between like materials": "an error in a change of 29%, against a bar of 9% and 24% for predicting no change"}}, "atoms_in_the_cell": {"Ge": 17, "Sb": 36, "Te": 47}, "density_g_per_cm3": 5.791, "youngs_modulus_gpa": 22.726, "mean_coordination": 2.92, "mean_bond_length_angstrom": 2.84, "formation_energy_ev_per_atom": 0.05, "refractive_index": 5.42, "tauc_gap_ev": 0.418, "bulk_modulus_gpa": 16.173, "shear_modulus_gpa": 8.977, "hse06_gap_between_levels_at_gamma_ev": 0.8, "failures": ["It gave no response to a field. Its Born charges missed their sum rule by over 0.1 e an atom, as a stalled run's can, and it is left out."], "structure_from_the_learned_potential": {"cubic_cell_side_angstrom": 14.651, "positions_angstrom": {"Ge": [[12.498, 5.013, 13.993], [14.165, 0.047, 13.858], [8.356, 6.993, 13.679], [3.922, 7.623, 9.0], [6.545, 10.727, 9.681], [3.982, 10.159, 5.746], [3.524, 11.893, 2.156], [8.94, 4.58, 12.866], [10.561, 3.137, 11.248], [12.864, 6.942, 2.612], [2.168, 11.808, 13.481], [6.087, 1.226, 2.901], [6.696, 4.65, 1.49], [4.336, 4.39, 1.912], [13.797, 4.306, 5.361], [11.65, 11.646, 3.435], [6.922, 0.221, 6.747]], "Sb": [[0.529, 1.447, 9.827], [10.155, 6.683, 2.368], [5.319, 5.72, 12.369], [3.278, 7.633, 11.567], [2.918, 2.325, 6.06], [0.106, 11.053, 8.75], [2.379, 3.795, 9.912], [4.141, 3.103, 12.032], [8.09, 12.282, 11.755], [10.171, 1.781, 5.144], [0.946, 1.639, 0.921], [11.362, 12.92, 7.207], [7.774, 3.286, 3.468], [7.146, 13.52, 1.975], [12.195, 12.562, 12.423], [1.302, 14.109, 2.882], [7.493, 1.672, 10.305], [10.082, 5.985, 7.062], [8.084, 10.636, 5.788], [11.171, 1.572, 8.947], [1.77, 3.985, 13.44], [0.302, 6.707, 8.234], [13.089, 14.202, 3.514], [9.584, 0.095, 0.895], [0.932, 5.972, 11.125], [4.193, 13.674, 9.943], [8.922, 7.033, 9.506], [12.193, 7.322, 12.632], [6.411, 4.364, 5.756], [1.918, 8.466, 2.645], [1.015, 0.409, 7.172], [12.615, 0.752, 6.231], [6.429, 10.866, 13.755], [11.593, 8.622, 6.638], [8.183, 10.581, 1.434], [0.02, 8.14, 13.896]], "Te": [[0.252, 12.503, 0.729], [6.948, 7.235, 1.249], [13.682, 9.305, 1.731], [13.531, 11.38, 6.149], [12.714, 1.277, 1.249], [4.663, 0.232, 4.917], [14.282, 5.18, 1.249], [10.337, 4.213, 0.541], [3.872, 5.19, 4.365], [9.862, 14.528, 12.71], [2.095, 8.993, 7.659], [9.034, 3.028, 7.448], [0.932, 2.873, 4.066], [3.274, 9.763, 0.434], [13.018, 8.533, 9.282], [10.411, 8.425, 0.037], [13.017, 13.553, 9.79], [6.153, 12.308, 7.412], [10.194, 9.156, 4.002], [4.907, 13.391, 0.264], [9.122, 14.215, 9.14], [9.706, 10.232, 8.093], [3.556, 5.321, 7.779], [7.038, 4.979, 10.085], [13.689, 3.823, 7.886], [0.134, 10.475, 12.235], [4.69, 8.112, 3.927], [11.537, 3.974, 4.06], [1.688, 10.69, 4.315], [3.235, 5.984, 0.181], [2.436, 12.732, 7.624], [7.215, 8.643, 12.029], [14.126, 6.935, 4.994], [6.224, 8.503, 8.114], [5.688, 10.874, 3.433], [9.526, 12.932, 4.747], [10.493, 10.455, 11.717], [7.956, 6.683, 5.235], [10.705, 12.112, 0.893], [11.302, 5.43, 10.094], [7.047, 3.107, 14.046], [6.135, 14.591, 12.067], [4.099, 1.888, 1.25], [2.027, 14.486, 11.649], [4.144, 10.98, 10.877], [5.385, 1.697, 8.411], [13.003, 2.961, 12.431]]}}, "structure_relaxed_by_dft": {"cubic_cell_side_angstrom": 14.934, "positions_angstrom": {"Ge": [[12.605, 5.11, 14.167], [14.751, 0.09, 14.041], [8.527, 7.099, 14.066], [3.852, 7.764, 9.15], [6.76, 10.711, 9.833], [3.892, 10.502, 5.889], [3.54, 12.234, 2.288], [9.185, 4.673, 13.484], [10.439, 3.457, 11.483], [13.318, 7.043, 2.854], [2.148, 12.035, 13.864], [5.849, 1.183, 3.052], [6.771, 4.573, 1.584], [4.358, 4.509, 1.888], [14.209, 4.346, 5.721], [12.022, 12.294, 3.35], [7.263, 0.02, 7.03]], "Sb": [[0.448, 1.084, 9.999], [10.526, 6.902, 2.577], [5.61, 5.837, 12.299], [3.421, 7.698, 11.749], [2.971, 2.12, 6.514], [0.083, 11.18, 8.9], [2.304, 3.797, 10.072], [4.341, 3.261, 12.009], [8.348, 12.635, 12.045], [10.787, 1.736, 4.682], [0.792, 1.793, 1.078], [11.533, 13.159, 7.327], [7.657, 3.2, 3.668], [7.347, 13.878, 2.059], [12.899, 12.595, 12.586], [0.895, 14.56, 3.011], [7.612, 1.59, 10.66], [10.196, 6.085, 7.227], [8.609, 10.522, 5.653], [10.96, 1.941, 8.739], [2.087, 4.064, 13.679], [0.247, 6.746, 8.479], [12.987, 14.912, 3.244], [9.594, 0.308, 0.673], [1.117, 5.955, 11.603], [4.453, 13.759, 10.066], [8.813, 7.159, 9.544], [12.243, 7.508, 12.948], [6.441, 4.776, 5.728], [1.916, 8.77, 2.758], [0.996, 0.121, 7.281], [12.664, 0.83, 6.623], [6.834, 11.122, 14.071], [11.864, 8.58, 6.964], [8.444, 11.089, 1.57], [14.861, 8.067, 14.292]], "Te": [[0.181, 12.858, 0.747], [7.106, 7.145, 1.351], [13.965, 9.459, 1.706], [13.759, 11.656, 6.333], [12.732, 1.155, 0.656], [4.475, 0.17, 5.101], [14.545, 5.454, 0.968], [10.621, 4.314, 0.748], [3.951, 5.347, 4.343], [10.072, 14.845, 12.834], [2.022, 9.077, 7.772], [9.059, 2.766, 6.828], [1.057, 2.838, 4.46], [3.291, 10.091, 0.576], [13.293, 8.696, 9.566], [10.587, 8.507, 0.167], [13.369, 13.757, 9.979], [6.449, 12.333, 7.622], [10.904, 9.417, 4.128], [5.123, 13.548, 0.379], [9.186, 14.58, 9.198], [9.884, 10.312, 8.151], [3.295, 5.431, 8.008], [7.016, 5.017, 9.943], [13.764, 4.028, 8.231], [0.216, 10.621, 12.476], [4.71, 8.449, 4.052], [12.169, 4.138, 4.107], [1.593, 10.99, 4.41], [3.367, 6.156, 0.11], [2.547, 12.813, 7.858], [7.816, 8.88, 12.304], [14.622, 6.981, 5.527], [6.123, 8.573, 8.161], [5.642, 11.162, 3.656], [9.828, 13.137, 4.917], [10.902, 10.847, 11.797], [8.284, 6.927, 5.217], [10.823, 12.572, 0.92], [11.244, 5.756, 10.403], [7.201, 3.141, 14.363], [6.19, 14.753, 12.347], [3.881, 1.996, 1.31], [2.249, 14.716, 11.722], [4.415, 11.137, 11.181], [5.665, 1.615, 8.566], [13.024, 3.138, 12.494]]}}, "run_times": ["melt and quench on a learned NEP in LAMMPS, and an anneal on PET-MAD-S 1.6, 6 runs (100 atoms): 1,122 to 1,971 s each on 4 vCPUs (AMD EPYC).", "r²SCAN+rVV10 relaxation in VASP, 5 runs (100 atoms): 997 to 1,810 s each on 16 vCPUs (AMD EPYC, Intel Xeon).", "r²SCAN response to a field in VASP, 2 runs (100 atoms): 3,301 to 6,467 s each on 16 vCPUs (AMD EPYC).", "r²SCAN+rVV10 force constants in VASP (100 atoms): 1,087 s on 16 vCPUs (AMD EPYC).", "r²SCAN+rVV10 elastic constants in VASP, 5 runs (100 atoms): 1,529 to 2,137 s each on 16 vCPUs (AMD EPYC).", "HSE06 levels in VASP, 4 runs (100 atoms): 230 to 254 s each on 16 vCPUs (AMD EPYC, Intel Xeon).", "r²SCAN optical spectrum in VASP, 4 runs (100 atoms): 717 to 1,128 s each on 16 vCPUs (AMD EPYC).", "r²SCAN response to a field in VASP, with no result, 2 runs: 162 to 11,139 s each on 16 vCPUs (AMD EPYC)."]}